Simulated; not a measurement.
{"material": "Au(111) on BaSO₄(100) (baryte structure)", "family": "metal films on oxides and halides", "design": {"metal": "Au(111)", "substrate": "BaSO4(100)"}, "interface": "Au(111) on BaSO₄(100) (baryte structure)", "metal_structure": "fcc", "model": "A clean film on a clean face, at 0 K. It is strained to a common cell with at least six of its atoms to a layer, and never to a smaller one or a multiple of that, even where the two lattices match, so it usually meets the face at many different sites. The work of adhesion is the work to part them, or twice the metal's surface energy if that is less. The contact angle follows from it by the Young–Dupré equation.", "method": "r²SCAN+rVV10 with PAW at 450 eV, in the DFT code. The learned potential PET-MAD searched for the face's reconstruction and the film's placing, and DFT relaxed the lowest that it found, with the ceramic's lower half held and the film's outer layers rigid. There is no dipole correction. Each material's crystal and surface energy, and an insulator's band edges, were calculated once beforehand, and aren't among this design's timed runs.", "check_against_measurements": {"summary": "The work of adhesion was compared with published wetting, mostly read at second hand (Harding 1970, Ogino 1973, Li 1992, Gladkikh 2015, and others). Nearly all is of liquid drops, whose works were divided by 0.78, the median ratio of the liquids' measured tensions to the calculated surface energies. On 46 pairs, changes were 0.73 J/m² off, against 0.84 for predicting none, but changes of substrate alone were no better than predicting none, and Fe, Co and Ni on silica came out about 1 J/m² too low. So the least change is supported only for a change of metal. A single contact angle, fitted to all pairs, does better, at 0.60. Pairs that reacted in the laboratory were left out, though some are allowed here, such as Ti on MgO. The angle was not scored, and the height and the barrier are unchecked. Three pairs that were found later, on Y₂O₃ and BaTiO₃, were missed by 0.4 to 0.6 J/m², and leave those figures nearly as they are. Only 16 of the listed crystals were compared, so the rest are unchecked, as are films of Sb, Bi and compounds.", "properties": {"work of adhesion": {"bar": "missed, with an error in a change of 0.73 J/m² where at most 0.45 was allowed, and 73% of signs right where 80% were needed", "least_change_taken_as_resolved": "0.8 J/m²"}}, "failed": {"a work of adhesion's change between two substrates": "an error in a change of 0.68 J/m², against a bar of 0.45 and 0.60 for predicting no change"}}, "known_limit": "The work to part is the strained film's, while the metal's surface energy is the unstrained one. The contact angle, the cap on the work of adhesion and any interface energy therefore mix the two, and may be biased where the strain changes the film's area by over 5%, as it does in this cell. The size of that bias wasn't calculated.", "work_of_adhesion_J_per_m2": 0.37, "work_to_part_J_per_m2": 0.37, "work_to_part_before_sides_relax_J_per_m2": 0.41, "work_to_part_by_PET_MAD_J_per_m2": 0.13, "contact_angle_degrees": 134, "metal_surface_energy_J_per_m2": 1.22, "ceramic_surface_energy_mean_of_both_faces_J_per_m2": 0.85, "first_layer_above_highest_ceramic_atom_angstrom": 2.05, "first_layer_to_nearest_ceramic_atom": {"Au–S": {"least_angstrom": 3.37, "mean_angstrom": 4.2}, "Au–O": {"least_angstrom": 2.47, "mean_angstrom": 3.26}, "Au–Ba": {"least_angstrom": 4.09, "mean_angstrom": 4.67}}, "in_the_top_angstrom_of_a_cell_of_the_bare_face": "1 O", "area_angstrom2": 115.6, "film_principal_strains": [0.0543, 0.0042], "angle_as_laid_between_film_shortest_in_plane_bond_and_face_shortest_repeat_degrees": 9.4, "k_mesh": [3, 2, 1], "electron_barrier_with_HSE06_edges_eV": 3.95, "ceramic_HSE06_gap_on_its_mesh_eV": 8.26, "barrier_range_over_the_middle_atoms_eV": 0.37, "barrier_definition": "The bulk's HSE06 conduction edge, lined up on the electrostatic potential at the slab's middle atoms, less the slab's r²SCAN+rVV10 Fermi level. The range is the span of those atoms' line-ups. That span is between single sites of a thin, relaxed slab, and isn't the mean's error. In 173 test designs the innermost atoms alone moved the mean by at most about 0.25 eV.", "bulk_HSE06_and_r2SCAN_edges_seconds_on_16_CPUs": 94, "crystals": ["BaSO₄ is indexed in Pnma, with a = 8.848 Å, b = 5.408 Å, c = 7.126 Å, as DFT relaxed it. It started from the Crystallography Open Database's entry 8107510, which PET-MAD relaxed first."], "structure_relaxed_by_PET_MAD": {"cell_angstrom": [[5.408, 7.126, 0.0], [-10.816, 7.126, 0.0], [0.0, 0.0, 29.947]], "elements": ["S", "S", "S", "O", "O", "O", "O", "O", "O", "O", "O", "O", "Ba", "Ba", "Ba", "O", "O", "O", "O", "O", "O", "Ba", "Ba", "Ba", "O", "O", "O", "O", "O", "O", "O", "O", "O", "S", "S", "S", "S", "S", "S", "O", "O", "O", "O", "O", "O", "O", "O", "O", "Ba", "Ba", "Ba", "O", "O", "O", "O", "O", "O", "Ba", "Ba", "Ba", "O", "O", "O", "O", "O", "O", "O", "O", "O", "S", "S", "S", "Au", "Au", "Au", "Au", "Au", "Au", "Au", "Au", "Au", "Au", "Au", "Au", "Au", "Au", "Au", "Au", "Au", "Au", "Au", "Au", "Au", "Au", "Au", "Au", "Au", "Au", "Au", "Au", "Au", "Au", "Au", "Au", "Au", "Au", "Au", "Au", "Au", "Au", "Au", "Au", "Au", "Au", "Au", "Au", "Au", "Au", "Au", "Au", "Au", "Au", "Au", "Au", "Au", "Au", "Au", "Au", "Au", "Au", "Au", "Au"], "positions_angstrom": [[-4.054, 13.002, 6.717], [1.354, 5.876, 6.717], [-4.054, 5.876, 6.717], [-5.244, 12.103, 6.866], [0.164, 4.978, 6.866], [-5.244, 4.978, 6.866], [-2.865, 12.102, 6.866], [2.543, 4.976, 6.866], [-2.865, 4.976, 6.866], [1.354, 6.646, 5.5], [-4.054, 6.646, 5.5], [-9.462, 6.646, 5.5], [-4.055, 9.717, 7.662], [1.353, 2.591, 7.662], [1.353, 9.717, 7.662], [-9.461, 6.825, 7.903], [1.355, 6.825, 7.903], [-4.053, 6.825, 7.903], [-1.352, 10.305, 8.774], [-6.76, 10.305, 8.774], [-1.352, 3.179, 8.774], [-6.759, 5.976, 8.832], [4.057, 5.976, 8.832], [-1.351, 5.976, 8.832], [-4.056, 11.425, 9.707], [1.352, 4.3, 9.707], [-4.056, 4.3, 9.707], [-0.148, 8.458, 9.748], [-5.556, 8.458, 9.748], [-0.148, 1.333, 9.748], [-2.555, 8.458, 9.748], [-7.963, 8.458, 9.748], [2.852, 8.458, 9.748], [-1.352, 9.328, 9.893], [-6.76, 9.328, 9.893], [-1.352, 2.202, 9.893], [-4.07, 12.0, 11.059], [1.348, 4.869, 11.064], [-4.043, 4.878, 11.058], [-5.277, 12.852, 11.244], [0.136, 5.712, 11.265], [-5.248, 5.728, 11.253], [-8.269, 5.72, 11.259], [2.553, 5.719, 11.263], [-2.833, 5.726, 11.248], [-1.349, 9.982, 11.207], [-6.763, 10.002, 11.198], [-1.35, 2.869, 11.202], [-4.045, 8.234, 12.019], [-9.456, 8.223, 12.019], [1.329, 8.229, 12.027], [-4.086, 10.981, 12.148], [1.352, 3.843, 12.15], [-4.035, 3.859, 12.148], [-1.362, 7.385, 13.043], [-6.755, 7.502, 12.724], [4.048, 7.456, 12.8], [-6.755, 4.576, 13.322], [-6.761, 11.619, 13.317], [-1.37, 4.48, 13.327], [-7.937, 9.014, 14.21], [-2.554, 1.96, 14.154], [-2.544, 9.268, 14.044], [-1.449, 7.562, 15.42], [-6.75, 6.996, 15.029], [4.065, 7.166, 15.142], [-0.154, 9.204, 14.117], [-5.539, 8.995, 14.206], [-0.162, 1.971, 14.142], [-1.375, 8.363, 14.179], [-6.744, 8.14, 14.078], [-1.354, 1.088, 14.088], [-5.633, 11.863, 17.392], [-3.835, 14.265, 17.466], [-6.738, 14.755, 17.476], [-9.616, 15.216, 17.49], [-2.063, 16.696, 17.424], [-4.917, 17.078, 17.397], [-7.835, 17.603, 17.381], [-10.697, 18.104, 17.393], [-2.772, 11.481, 17.391], [-3.102, 19.444, 17.406], [-5.938, 19.798, 17.423], [-8.848, 20.366, 17.465], [-0.904, 13.811, 17.451], [-7.111, 22.955, 17.496], [0.826, 16.222, 17.449], [-4.354, 10.758, 19.781], [-2.554, 13.121, 19.773], [-5.452, 13.582, 19.764], [-8.335, 14.043, 19.764], [-0.762, 15.497, 19.758], [-3.647, 15.969, 19.766], [-6.539, 16.425, 19.747], [-9.419, 16.924, 19.767], [-12.296, 17.396, 19.762], [-1.824, 18.344, 19.776], [-4.709, 18.794, 19.789], [-7.596, 19.27, 19.78], [-10.503, 19.777, 19.766], [-5.823, 21.629, 19.742], [-8.694, 22.136, 19.746], [-3.074, 9.594, 22.08], [-1.271, 11.97, 22.08], [-4.156, 12.444, 22.08], [-7.04, 12.92, 22.08], [0.531, 14.345, 22.08], [-2.353, 14.82, 22.08], [-5.237, 15.295, 22.08], [-8.121, 15.77, 22.08], [-11.006, 16.245, 22.08], [-0.55, 17.195, 22.08], [-3.434, 17.67, 22.08], [-6.319, 18.145, 22.08], [-9.203, 18.62, 22.08], [-4.516, 20.52, 22.08], [-7.4, 20.996, 22.08], [-5.718, 11.811, 24.447], [-3.915, 14.186, 24.447], [-6.799, 14.661, 24.447], [-9.684, 15.136, 24.447], [-2.112, 16.562, 24.447], [-4.997, 17.037, 24.447], [-7.881, 17.512, 24.447], [-10.765, 17.987, 24.447], [-2.834, 11.336, 24.447], [-3.194, 19.412, 24.447], [-6.078, 19.887, 24.447], [-8.962, 20.362, 24.447], [-1.031, 13.711, 24.447], [-7.16, 22.737, 24.447], [0.772, 16.087, 24.447]]}, "structure_relaxed_by_DFT": {"cell_angstrom": [[5.408, 7.126, 0.0], [-10.816, 7.126, 0.0], [0.0, 0.0, 29.947]], "elements": ["S", "S", "S", "O", "O", "O", "O", "O", "O", "O", "O", "O", "Ba", "Ba", "Ba", "O", "O", "O", "O", "O", "O", "Ba", "Ba", "Ba", "O", "O", "O", "O", "O", "O", "O", "O", "O", "S", "S", "S", "S", "S", "S", "O", "O", "O", "O", "O", "O", "O", "O", "O", "Ba", "Ba", "Ba", "O", "O", "O", "O", "O", "O", "Ba", "Ba", "Ba", "O", "O", "O", "O", "O", "O", "O", "O", "O", "S", "S", "S", "Au", "Au", "Au", "Au", "Au", "Au", "Au", "Au", "Au", "Au", "Au", "Au", "Au", "Au", "Au", "Au", "Au", "Au", "Au", "Au", "Au", "Au", "Au", "Au", "Au", "Au", "Au", "Au", "Au", "Au", "Au", "Au", "Au", "Au", "Au", "Au", "Au", "Au", "Au", "Au", "Au", "Au", "Au", "Au", "Au", "Au", "Au", "Au", "Au", "Au", "Au", "Au", "Au", "Au", "Au", "Au", "Au", "Au", "Au", "Au"], "positions_angstrom": [[-4.054, 13.002, 6.717], [1.354, 5.876, 6.717], [-4.054, 5.876, 6.717], [-5.244, 12.103, 6.866], [0.164, 4.978, 6.866], [-5.244, 4.978, 6.866], [-2.865, 12.102, 6.866], [2.543, 4.976, 6.866], [-2.865, 4.976, 6.866], [1.354, 6.646, 5.5], [-4.054, 6.646, 5.5], [-9.462, 6.646, 5.5], [-4.055, 9.717, 7.662], [1.353, 2.591, 7.662], [1.353, 9.717, 7.662], [-9.461, 6.825, 7.903], [1.355, 6.825, 7.903], [-4.053, 6.825, 7.903], [-1.352, 10.305, 8.774], [-6.76, 10.305, 8.774], [-1.352, 3.179, 8.774], [-6.759, 5.976, 8.832], [4.057, 5.976, 8.832], [-1.351, 5.976, 8.832], [-4.056, 11.425, 9.707], [1.352, 4.3, 9.707], [-4.056, 4.3, 9.707], [-0.148, 8.458, 9.748], [-5.556, 8.458, 9.748], [-0.148, 1.333, 9.748], [-2.555, 8.458, 9.748], [-7.963, 8.458, 9.748], [2.852, 8.458, 9.748], [-1.352, 9.328, 9.893], [-6.76, 9.328, 9.893], [-1.352, 2.202, 9.893], [-4.067, 11.98, 11.071], [1.345, 4.851, 11.074], [-4.039, 4.859, 11.069], [-5.272, 12.832, 11.255], [0.134, 5.695, 11.266], [-5.246, 5.703, 11.27], [-8.264, 5.695, 11.269], [2.551, 5.695, 11.276], [-2.83, 5.706, 11.251], [-1.35, 9.989, 11.196], [-6.764, 10.015, 11.184], [-1.349, 2.884, 11.186], [-4.031, 8.21, 12.035], [-9.459, 8.201, 12.024], [1.32, 8.202, 12.045], [-4.083, 10.952, 12.143], [1.339, 3.817, 12.146], [-4.024, 3.83, 12.143], [-1.353, 7.413, 12.961], [-6.747, 7.534, 12.648], [4.047, 7.504, 12.678], [-6.755, 4.555, 13.408], [-6.751, 11.606, 13.419], [-1.363, 4.439, 13.392], [-7.936, 9.031, 14.143], [-2.555, 1.923, 14.122], [-2.545, 9.25, 14.026], [-1.423, 7.515, 15.343], [-6.773, 7.005, 14.95], [4.068, 7.085, 15.004], [-0.158, 9.208, 14.081], [-5.541, 8.999, 14.163], [-0.165, 1.939, 14.106], [-1.368, 8.349, 14.137], [-6.748, 8.151, 14.014], [-1.356, 1.054, 14.013], [-5.661, 11.854, 17.35], [-3.857, 14.258, 17.407], [-6.761, 14.738, 17.445], [-9.631, 15.22, 17.439], [-2.086, 16.686, 17.385], [-4.945, 17.047, 17.347], [-7.864, 17.57, 17.342], [-10.717, 18.101, 17.335], [-2.803, 11.485, 17.335], [-3.136, 19.425, 17.351], [-5.97, 19.756, 17.391], [-8.878, 20.339, 17.409], [-0.92, 13.8, 17.439], [-7.134, 23.003, 17.463], [0.799, 16.228, 17.397], [-4.351, 10.753, 19.693], [-2.566, 13.128, 19.683], [-5.459, 13.571, 19.68], [-8.359, 14.028, 19.678], [-0.771, 15.509, 19.678], [-3.657, 15.96, 19.676], [-6.551, 16.43, 19.672], [-9.435, 16.916, 19.681], [-12.299, 17.426, 19.695], [-1.827, 18.352, 19.688], [-4.705, 18.776, 19.704], [-7.603, 19.273, 19.696], [-10.502, 19.77, 19.694], [-5.846, 21.615, 19.635], [-8.707, 22.123, 19.648], [-3.065, 9.588, 21.947], [-1.263, 11.963, 21.947], [-4.147, 12.438, 21.947], [-7.031, 12.913, 21.947], [0.54, 14.338, 21.947], [-2.344, 14.814, 21.947], [-5.228, 15.289, 21.947], [-8.113, 15.764, 21.947], [-10.997, 16.239, 21.947], [-0.542, 17.189, 21.947], [-3.426, 17.664, 21.947], [-6.31, 18.139, 21.947], [-9.194, 18.614, 21.947], [-4.508, 20.514, 21.947], [-7.392, 20.989, 21.947], [-5.709, 11.805, 24.314], [-3.906, 14.18, 24.314], [-6.791, 14.655, 24.314], [-9.675, 15.13, 24.314], [-2.104, 16.555, 24.314], [-4.988, 17.03, 24.314], [-7.872, 17.506, 24.314], [-10.757, 17.98, 24.314], [-2.825, 11.33, 24.314], [-3.186, 19.406, 24.314], [-6.07, 19.881, 24.314], [-8.954, 20.356, 24.314], [-1.022, 13.705, 24.314], [-7.151, 22.731, 24.314], [0.78, 16.08, 24.314]]}, "run_times": ["search of a film's placings with PET-MAD (132 atoms): 167 s on 16 vCPUs (AMD EPYC).", "r²SCAN+rVV10 relaxation of a slab, 5 runs (60 to 132 atoms): 55 to 794 s each on 16 vCPUs (AMD EPYC, Intel Xeon).", "r²SCAN+rVV10 levels of a slab (132 atoms): 101 s on 16 vCPUs (AMD EPYC)."]}